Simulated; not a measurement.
{"step": "MoO(NH3)Cl4* → MoO(NH2)Cl4* + H*", "face": "β-Mo₂N(001)", "about": "Part of a network of reactions for the thermal atomic layer deposition of Mo2N on itself. The slab was cut from the crystal at rev-vdW-DF2's lattice (a = 4.244, c = 7.987 Å), and is 10.3 Å thick, with its lowest 67% of atoms held and Mo and N outermost. In rev-vdW-DF2 it had the lowest surface energy of 12 endings with the film's own formula, of 8 low-index faces that aren't polar, each in its smallest cell. In rev-vdW-DF2's tests of this slab with Cl, CO and an adatom, a finer k-mesh than the energies' moved an energy of adsorption by up to 0.03 eV (1.3%), a wider cell (where the site was the same) by 0.01 eV (0.4%), and more held layers by 0.01 eV (0.6%), where the percentages are of those energies' mean size. In rev-vdW-DF2 3.5% of the bulk crystal's phonon modes are imaginary, down to 125i cm⁻¹, so it may distort, though this slab didn't. By that functional's static energies this ending would take up more N wherever the film is stable, so a lone fragment here binds to a face that would probably be partly covered. Vibrations are taken on a rigid slab, so by the reduced mass the stretch of a bond to one of its N, other than H's, can be a quarter or more too low. The film is taken to be this form of the crystal, though it may grow in another, or be amorphous.", "method": "Plane-wave PAW DFT in our DFT code. rev-vdW-DF2 made the structures and vibrations, from starts that learned potentials proposed, and r²SCAN+rVV10, optB88-vdW and RPBE are single points on those structures. optB88-vdW is close kin to rev-vdW-DF2, so their agreement shows little, and RPBE has no dispersion, so it binds large fragments too weakly. A star marks what is adsorbed. Each fragment is alone in its cell on a clean face, where a film that grows is crowded and rough. Energies are electronic, with no zero-point energy unless they say so. The slab is Mo72N36, with its lowest 72 atoms held, in a cell of 1.08 nm² by 27.5 Å, with a dipole correction. Its k-mesh is 2×2 shifted for structures and 3×3 shifted for energies, which are extrapolated from a Gaussian smearing of 0.2 eV. Each energy had a search for lower electronic states. rev-vdW-DF2's also tested for a magnet, and the other methods have spin only where it found one. Wavenumbers are with the slab held still, so by the reduced mass the stretch of a bond to one of its atoms is too low, by up to about half where that atom is much the lighter. Reactants and products are each at their lowest found, and apart, from runs that aren't among those timed here. Atoms count as bonded within 1.22 times the sum of their covalent radii plus 0.1 Å, and hollows of different stacking aren't told apart.", "search": "The learned potential PET-MAD began 18 scans and 40 guesses with the bonds half made, and refined the lowest, which it also tried at 24 other places. Another learned potential climbed from 32 copies of the lowest tops. DFT tried 4 of the lowest paths, and a lower one may exist. Moves between sites and conformers are taken to be faster than the step. One calculator jumped between all these structures, which is the likely cause of any warning on its trajectory's energy.", "known_errors": ["Against 15 barriers of small molecules on Ru, Rh, Ir and NiAl, derived from measurements (three are those of functionals that match molecular beams, one of them RPBE), the mean absolute error was 0.41 eV (46% of the mean size) in rev-vdW-DF2, 0.50 (55%) in r²SCAN+rVV10, 0.35 (39%) in optB88-vdW and 0.16 (18%) in RPBE. On average rev-vdW-DF2 put the 7 from the gas 0.56 eV (77%) too low, the 5 splittings on the surface 0.29 eV (31%) too low and the 3 recombinations 0.28 eV (22%) too high. In rev-vdW-DF2, 29 differences between them of over 0.2 eV (0.87 on average) were 58% off, and 86% had the right sign. So rev-vdW-DF2 missed our pass mark (0.2 eV and 25%, with differences under 50% off and 85% right in sign). RPBE met it. Trends between faces are barely tested. No measured case had a halogen, a precursor or a large ligand, or was on Mo or a silicide.", "In all 26 whole reactions that were checked against tabulated enthalpies (of metal halides, carbonyls and RuO₄), all four methods put the way from the gaseous precursor to the film too far uphill, by a mean 1.6 to 1.9 eV a molecule (47% to 57% of the mean size). Their spread doesn't show this error, and how it's shared among the steps is unknown.", "A random 162 steps were searched again on PET-MAD alone, about three times as hard and from another seed. In rev-vdW-DF2 its top was over 0.1 eV lower (about 14% of a typical barrier) in 24, and that much higher in 11. Only 10 of the lower ones were converged saddles that lead to the products, and those were at most 0.5 eV lower.", "As a test of the program alone, VASP made r²SCAN+rVV10 single points on the same structures for 1099 steps of smaller fragments without spin. Its barriers differed from our DFT code's by a mean 0.004 eV (0.6% of their mean size), and by at most 0.03."], "outcome": "The top is a saddle that was converged on DFT's forces, with a negative curvature along its mode. DFT relaxations from its two sides gave the structures before and after it. Those could stop at 0.05 eV/Å, so either may be a shelf and no true minimum.", "top_above_the_reactants_eV": {"rev-vdW-DF2": 2.08, "r²SCAN+rVV10": 2.04, "optB88-vdW": 2.23, "RPBE": 2.74, "range": "0.70 eV, 31% of their mean size (0.19 eV without RPBE)"}, "reaction_energy_eV": {"rev-vdW-DF2": 0.03, "r²SCAN+rVV10": -0.23, "optB88-vdW": 0.17, "RPBE": 0.68, "range": "0.91 eV, 328% of their mean size (0.40 eV without RPBE)", "signs": "differ"}, "rates": {"about": "By transition-state theory, at kT/h over the highest in free energy of the top and the two sides, with no tunnelling, diffusion or count of equivalent paths. Where two fragments meet, a constant is per site, and is to be multiplied by both coverages. The adsorbate's atoms vibrate harmonically on a rigid slab, with imaginary modes and those under 50 cm⁻¹ raised to that, which understates the entropy of what is loosely bound.", "°C": [200, 300, 400], "forward": {"rev-vdW-DF2_zero_point_change_to_the_top_eV": -0.16, "rev-vdW-DF2_prefactor_over_the_top_at_300_°C_per_s": "2.1e+11", "log10_rate_constant_per_s": {"rev-vdW-DF2": [-9.1, -5.6, -3.1], "r²SCAN+rVV10": [-8.7, -5.2, -2.8], "optB88-vdW": [-10.7, -6.9, -4.2], "RPBE": [-16.2, -11.4, -8.0], "range": [7.5, 6.2, 5.2], "range_without_RPBE": [2.0, 1.7, 1.4]}}, "backward": {"rev-vdW-DF2_zero_point_change_to_the_top_eV": 0.03, "rev-vdW-DF2_prefactor_over_the_top_at_300_°C_per_s": "5.8e+12", "log10_rate_constant_per_s": {"rev-vdW-DF2": [-9.3, -5.5, -2.7], "r²SCAN+rVV10": [-11.6, -7.4, -4.4], "optB88-vdW": [-9.4, -5.5, -2.8], "RPBE": [-9.5, -5.6, -2.9], "range": [2.3, 1.9, 1.7], "range_without_RPBE": [2.3, 1.9, 1.7]}}}, "in_rev-vdW-DF2": {"apart": {"MoO(NH3)Cl4*": "Mo to 1 Mo; Cl to 1 Mo (×3); O to 2 Mo", "MoO(NH2)Cl4*": "Mo to 3 Mo; Cl to 1 Mo (×3); N to 1 Mo; O to 4 Mo", "H*": "H to 4 Mo"}, "along_the_path": {"before": {"eV_against_the_top_on_the_structures_mesh": -0.99, "parting_N6–H9_Å": 1.03, "bonded": "Mo to 3 Mo; Cl to 1 Mo (×3); O to 4 Mo"}, "top": {"eV_against_the_top_on_the_structures_mesh": 0.0, "parting_N6–H9_Å": 1.4, "bonded": "Mo to 3 Mo; Cl to 1 Mo (×3); N to 1 Mo; H to 1 Mo and 1 N; O to 4 Mo"}, "after": {"eV_against_the_top_on_the_structures_mesh": -1.26, "parting_N6–H9_Å": 2.62, "bonded": "Mo to 3 Mo; Cl to 1 Mo (×2); Cl to 2 Mo; N to 1 Mo; H to 1 N; O to 4 Mo"}}, "at_the_top": {"bonds_to_the_slab_Å": {"Mo1–Mo(s)": [2.64, 2.96, 3.33], "Cl2–Mo(s)": [2.45], "Cl3–Mo(s)": [2.44], "Cl4–Mo(s)": [2.42], "N6–Mo(s)": [2.37], "H9–N(s)": [1.31], "H9–Mo(s)": [2.03], "O10–Mo(s)": [2.06, 2.17, 2.19, 2.19]}, "own_bonds_Å": {"Mo1–Cl2": 2.58, "Mo1–Cl3": 2.53, "Mo1–Cl4": 2.43, "Mo1–Cl5": 2.37, "Mo1–N6": 2.21, "Mo1–O10": 2.13}, "bader_charge_e": -1.92, "bader_charges_e": {"Mo1": 1.4, "Cl2": -0.56, "Cl3": -0.55, "Cl4": -0.53, "Cl5": -0.55, "N6": -1.18, "O10": -1.14}, "work_function_eV": {"clean": 4.15, "with_it": 5.09}, "d_band_centre_of_the_bonded_atoms_when_clean_eV": -0.33, "largest_move_of_a_slab_atom_Å": 0.59, "wavenumbers_cm-1": "1409i 59 69 95 118 120 145 155 165 192 198 247 264 268 272 295 334 379 384 440 472 521 577 731 801 1106 1448 1581 3289 3347", "structure_Å": "Mo1 0.00 0.00 1.88; Cl2 -1.81 1.78 2.29; Cl3 1.96 1.59 2.03; Cl4 1.52 -1.88 2.16; Cl5 0.01 -0.02 4.25; N6 -1.84 -1.21 2.02; H7 -2.34 -0.76 2.80; H8 -1.74 -2.19 2.32; H9 -2.86 -0.77 1.15; O10 -0.87 0.21 -0.05; Mo(s) -1.82 -1.75 -0.29; Mo(s) 1.04 1.24 -0.21; Mo(s) 1.06 -1.80 -0.22; Mo(s) -2.36 1.63 -0.10; N(s) -3.53 -0.29 0.14; Mo(s) -0.43 -0.33 -2.13"}}, "doubts": ["Some of these results are doubtful; see the notes after them."], "notes_on_the_results": {"doubts": ["MoO(NH2)Cl4* has a moment in r²SCAN+rVV10 that differs from rev-vdW-DF2's by over 2 μB, so that energy may include the slab's own magnetism."]}, "run_times": ["a search for a fragment's poses with the learned potential PET-MAD (118 atoms): 3,058 s on 16 vCPUs (Intel Xeon).", "a search for a step's saddles with the learned potential PET-MAD (118 atoms): 3,523 s on 16 vCPUs (AMD EPYC).", "rev-vdW-DF2 search for a saddle and its ends in our DFT code, with the learned potential PET-MAD choosing the steps, 2 runs (118 atoms): 3,415 to 6,512 s each on 16 vCPUs (Intel Xeon).", "rev-vdW-DF2 relaxation of a slab in our DFT code (108 atoms): 56 s on 16 vCPUs (AMD EPYC).", "rev-vdW-DF2 single point on a slab in our DFT code, with a search for lower electronic states, 3 runs (108 to 118 atoms): 31 to 1,487 s each on 16 vCPUs (AMD EPYC, Intel Xeon).", "r²SCAN+rVV10 single point on a slab in our DFT code, with a search for lower electronic states, 2 runs (108 to 118 atoms): 227 to 372 s each on 16 vCPUs (AMD EPYC).", "optB88-vdW single point on a slab in our DFT code, with a search for lower electronic states, 2 runs (108 to 118 atoms): 95 to 144 s each on 16 vCPUs (AMD EPYC, Intel Xeon).", "RPBE single point on a slab in our DFT code, with a search for lower electronic states, 2 runs (108 to 118 atoms): 85 to 122 s each on 16 vCPUs (AMD EPYC, Intel Xeon).", "searches for saddles and their ends with a learned potential, and not DFT (118 atoms): 47 s on one shared H100.", "rev-vdW-DF2 force constants of an adsorbate by finite differences in our DFT code, 2 runs (118 atoms): 754 to 1,366 s each on 16 vCPUs (AMD EPYC, Intel Xeon)."]}